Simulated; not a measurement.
{"formula": "Ag2MgSnS4", "space_group": "P-42m", "property": "pair of antisites", "of": {"defect": "Ag and Mg on each other's sites", "charge": 0}, "method": {"name": "r²SCAN supercell, relaxed in a fixed cell", "program": "dft", "known_error": "It wasn't checked against measurement; in our tests larger cells changed it by up to 0.52 eV, and may change it by more where the two atoms aren't neighbours or leave their sites."}, "notes": ["Two nearby atoms of unlike elements, from among Ag, Mg and Sn, were exchanged in a supercell of 64 atoms that repeats every 12.0 Å, and all atoms were relaxed in the fixed cell.", "Only the neutral defect was calculated, though in a crystal with a gap a charged one may cost less.", "The values leave out spin–orbit coupling.", "The remaining notes are on the crystal's structure and ground state.", "r²SCAN puts Cu's and Ag's filled d levels too high, so such a compound's gap is typically 0.6 to 1.1 eV too narrow, and can close."], "caution": "The crystal's structure or ground state is in some doubt; see the notes after the results.", "values": {"energy_to_exchange_two_nearby_atoms_eV": 0.27}, "structure": {"cell": {"a": 5.65, "c": 5.98}, "sites": [["Ag", "2e", 0.5, 0, 0], ["Mg", "1b", 0.5, 0.5, 0.5], ["Sn", "1c", 0, 0, 0.5], ["S", "4n", 0.2471, 0.2471, 0.2653]], "relaxed_in": "r²SCAN", "starting_structure": "a calculated one, made by putting other elements into a structure from the Materials Project or the Crystallography Open Database and relaxing it with the learned potential PET-OMat"}, "ground_state": {"method": "r²SCAN", "program": "dft", "energy_above_hull_meV_per_atom": 22, "magnetic_order": "none"}, "notes_on_the_results": {"notes": ["The cheapest pair is Ag–Mg (4.11 Å), whose exchange takes 0.27 eV.", "The mean distance to the atoms that were nearest to each site goes from 2.55 to 2.46 Å with Mg on Ag's site (4 S) and from 2.46 to 2.54 Å with Ag on Mg's site (4 S).", "The crystal's gap in r²SCAN is 0.94 eV, and the swap leaves no level deep in it, and no free electrons or holes.", "A learned potential (PET-OMat) gave DFT its first guesses, and found no other low minimum by pushing the atoms around this pair, leaving aside any in which it goes back. Also relaxed: Mg–Sn (4.00 Å), 0.90 eV higher. A further pair was relaxed only with that potential, which puts Ag–Sn (4.11 Å) higher, though it can misrank them.", "The remaining notes are on the crystal's structure and ground state.", "Another structure of this formula, one from Alexandria in space group I-4, lies 17 meV per atom below the crystal."]}, "run_times": {"this_property": ["The learned potential PET-OMat, relaxations of a supercell with an antisite pair (64 atoms, 3 defect positions): 55 s on 16 vCPUs (AMD EPYC).", "r²SCAN relaxation in a fixed cell, 3 runs (64 atoms, 2×2×2 k-mesh): from 32 s to 39 s (both of those: 4 steps) on 16 vCPUs (AMD EPYC), summing to 1.8 min.", "r²SCAN single point, 6 runs (64 atoms): from 31 s (2×2×2 k-mesh, spin-polarised) to 2.0 min (45 k-points) on 16 vCPUs (AMD EPYC), summing to 6.5 min.", "r²SCAN single point, 2 runs (8 atoms): 8 s (64 k-points) and 15 s (360 k-points) on 4 vCPUs (AMD EPYC).", "Together these used 2.5 vCPU-hours.", "Its runs, timed or not, include those on the perfect crystal."]}}